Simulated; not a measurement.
{"formula": "K3La2ThS6", "space_group": "C2/m", "property": "electric field gradients and quadrupole couplings", "method": {"name": "r²SCAN+rVV10", "program": "dft", "known_error": "In our tests on 74 crystals, 83 quadrupole couplings of various elements lay typically 10% from the measured ones, and within 25% four times in five, though small ones can be far off."}, "notes": ["The gradients are for atoms at rest. Vzz is the tensor's principal value of largest size. A coupling is the size of eQVzz/h, for the isotope's tabulated quadrupole moment Q (Stone, IAEA, INDC(NDS)-0833, 2021). A site's number counts its element's sites in the structure's order.", "Spin–orbit coupling is left out, which can move the gradients at and beside Th. In our tests it moved some heavy elements' by next to nothing, and Bi's in Bi₂Se₃ by over half.", "We haven't compared a gradient at Th with measurement, so the known error doesn't cover it."], "caution": "Some of these results are doubtful; see the notes after them.", "values": {"sites": {"K1": {"Vzz_1e21_V_per_m2": -1.23, "asymmetry": 0.71, "isotope": "39K", "quadrupole_coupling_size_MHz": 1.79, "highest_NQR_line_MHz": 0.966}, "K2": {"Vzz_1e21_V_per_m2": -1.23, "asymmetry": 0.48, "isotope": "39K", "quadrupole_coupling_size_MHz": 1.79, "highest_NQR_line_MHz": 0.931}, "La": {"Vzz_1e21_V_per_m2": 4.69, "asymmetry": 0.06, "Vzz_axis": "at 62° to its shortest bond (to S)", "isotope": "139La", "quadrupole_coupling_size_MHz": 23.4, "highest_NQR_line_MHz": 5.01}, "Th": {"Vzz_1e21_V_per_m2": 11.9, "asymmetry": 0.38, "isotope": "229Th", "quadrupole_coupling_size_MHz": 895, "highest_NQR_line_MHz": 261}, "S1": {"Vzz_1e21_V_per_m2": -0.34, "asymmetry": 0.63, "isotope": "33S", "quadrupole_coupling_size_MHz": 0.569, "highest_NQR_line_MHz": 0.303}, "S2": {"Vzz_1e21_V_per_m2": -0.38, "asymmetry": 0.41, "isotope": "33S", "quadrupole_coupling_size_MHz": 0.64, "highest_NQR_line_MHz": 0.329}, "S3": {"Vzz_1e21_V_per_m2": -0.28, "asymmetry": 0.82, "isotope": "33S", "quadrupole_coupling_size_MHz": 0.47, "highest_NQR_line_MHz": 0.26}}}, "structure": {"cell": {"a": 18.947, "b": 4.204, "c": 8.762, "beta": 106.28}, "sites": [["K", "2a", 0, 0, 0], ["K", "4i", 0.3311, 0, 0.6661], ["La", "4i", 0.3331, 0, 0.1638], ["Th", "2c", 0, 0, 0.5], ["S", "4i", 0.1544, 0, 0.5961], ["S", "4i", 0.1738, 0, 0.0662], ["S", "4i", 0.4951, 0, 0.2779]], "relaxed_in": "r²SCAN+rVV10", "starting_structure": "a calculated one from the Alexandria database"}, "ground_state": {"method": "r²SCAN+rVV10", "program": "dft", "energy_above_hull_meV_per_atom": 30, "magnetic_order": "none"}, "notes_on_the_results": {"notes": ["At K1, K2, Th, S1, S2 and S3, a coarser mesh of k-points may change the gradient by up to a quarter, or by 0.04 × 10²¹ V/m² where it is small.", "Where the asymmetry is near 1, Vzz's sign and axis say little.", "The remaining notes are on the crystal's structure and ground state.", "The ground state's Fermi level lies about 0.4 eV above a gap of about 2.8 eV, with 1 electron between them for every 12 atoms."]}, "run_times": {"this_property": ["r²SCAN+rVV10 single point with electric field gradients, 2 runs (12 atoms): 30 s (288 k-points) and 45 s (600 k-points) on 16 vCPUs (Intel Xeon)."]}}